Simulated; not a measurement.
{"formula": "Tl2Cu2Hf3Se8", "space_group": "C2/m", "property": "Bader charges", "method": {"name": "r²SCAN+rVV10, with Bader's analysis of the density", "program": "our DFT code", "known_error": "In our tests on over 100 crystals, our DFT code's and VASP's mean charges of an element differed by 0.01 e in the median, and by about 0.3 e at most, in perchlorates, where our DFT code's match a calculation with all the electrons."}, "notes": ["Sites are numbered by element in the order of the structure's list, and are given only where an element's atoms differ by 0.05 e or more.", "A Bader charge is not an oxidation state: in a salt it's usually smaller, and in an alloy it also counts how the atoms share the space.", "Our own script averages the atoms' charges, and gives any maximum of the density on a bond between two like atoms of a non-metal or metalloid to those atoms.", "The values leave out spin–orbit coupling.", "The remaining notes are on the crystal's structure and ground state.", "r²SCAN+rVV10 puts Cu's and Ag's filled d levels too high, so such a compound's gap is typically 0.6 to 1.1 eV too narrow, and can close."], "structure": {"cell": {"a": 14.462, "b": 3.8, "c": 14.325, "beta": 113.88}, "sites": [["Tl", "4i", 0.1676, 0, 0.8009], ["Cu", "4i", 0.4586, 0, 0.8025], ["Hf", "2a", 0, 0, 0], ["Hf", "4i", 0.1562, 0, 0.3802], ["Se", "4i", 0.1448, 0, 0.1901], ["Se", "4i", 0.2003, 0, 0.5807], ["Se", "4i", 0.3906, 0, 0.041], ["Se", "4i", 0.4814, 0, 0.6452]], "relaxed_in": "r²SCAN+rVV10", "starting_structure": "a calculated one from the Materials Project"}, "values": {"mean_charges_e": {"Tl": 0.62, "Cu": 0.31, "Hf": 2.07, "Se": -1.01}, "charges_of_unlike_sites_e": {"Se1": -0.99, "Se2": -1.08, "Se3": -1.01, "Se4": -0.96}, "mean_basin_volumes_Å3": {"Tl": 27.7, "Cu": 13.3, "Hf": 13.1, "Se": 29.8}}, "ground_state": {"method": "r²SCAN+rVV10", "program": "our DFT code", "energy_above_hull_meV_per_atom": 0, "magnetic_order": "none"}, "run_times": {"this_property": ["Our DFT code, r²SCAN+rVV10 single point with Bader charges (15 atoms, 120 k-points): 26 s on 16 vCPUs (AMD EPYC)."]}}